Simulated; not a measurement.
{"formula": "Co5Ir2", "space_group": "C2/m", "property": "relaxed structure and formation energy", "method": {"name": "r²SCAN", "program": "dft", "known_error": "On magnetic metals in our tests, it missed measured formation enthalpies by 0.08 eV per atom and volumes by 2% on average. Its competing phases and elements may have used one too. Put on one zero, their energies agreed within 0.13 meV per atom in nine of ten, but about one magnetic run in fifty ended in another state."}, "notes": ["A learned potential took the relaxation's first steps, and DFT finished it. No distortion of lower symmetry was looked for, except any that an order of spins or orbitals brings, so the crystal may be unstable against one.", "The values with spin–orbit coupling rest on a further run, with no atom moved and the spins started along c. All the others leave it out.", "The hull is built from a list of measured and predicted phases of these elements, in the same method. Most of those were relaxed by a learned potential and then loosely by DFT, which in a few left the potential's cell as it was.", "In our tests the cohesive energies of 22 transition metals missed by 0.4 eV per atom on average, and a compound carries its elements' errors in proportion.", "The states at the Fermi level are averaged over about 0.1 eV.", "A label such as Co1 counts that element's sites, in the structure's order.", "The formation energy is relative to ferromagnetic fcc Co (lower in r²SCAN than its usual form) and fcc Ir.", "Our list of phases has no other structure of this formula, so none was compared.", "r²SCAN puts the magnetic metals Cr, Fe and Co too low in energy beside many of their compounds, so one that has been made can seem unstable, most of all where that element is among its competing phases. In our tests, the formation energies of CoSb, Co₂P, Zr₂Co, HfCo₂, FeGe, FeSi and Cr₃Si lay about 0.1 to 0.2 eV per atom above measured ones, but those of Pt's alloys with Cr or Fe (CrPt₃, FePt, FePt₃ and Fe₃Pt) lay about as far below.", "The magnetic orders were compared without spin–orbit coupling, which is strong on Ir, and can change which is lowest.", "r²SCAN can give a metal moments that are too large, or that the real one lacks, and can choose the wrong order."], "values": {"formation_energy_eV_per_atom": 0.036, "energy_above_hull_meV_per_atom": 36, "cohesive_energy_eV_per_atom": 5.38, "band_gap_eV": 0.0, "states_at_fermi_level_per_eV_per_atom": 0.76, "unenhanced_sommerfeld_coefficient_mJ_per_K2_per_mol_of_atoms": 1.79, "density_g_per_cm3": 13.25, "volume_Å3_per_atom": 12.16, "magnetic_order": "ferromagnetic", "kind_of_order_is_decided_in_this_method": true, "net_moment_μB_per_formula_unit": 11.61, "formation_energy_with_spin_orbit_eV_per_atom": 0.034, "band_gap_with_spin_orbit_eV": 0.0, "states_at_fermi_level_with_spin_orbit_per_eV_per_atom": 0.77, "dimensions_of_bonding": 3, "is_polar": false, "nearest_neighbours_Å": {"Co–Ir": 2.56}, "neighbours": {"Co1": "4 Ir at 2.57 Å and 8 Co (2 at 2.57 and 6 at 2.58 Å) [cuboctahedron]", "Co2": "5 Ir (1 at 2.56, 2 at 2.60 and 2 at 2.61 Å) and 7 Co at 2.57 to 2.62 Å [cuboctahedron]", "Co3": "4 Ir (3 at 2.56 and 1 at 2.59 Å) and 8 Co (5 at 2.57, 2 at 2.58 and 1 at 2.61 Å) [cuboctahedron]", "Ir": "11 Co at 2.56 to 2.61 Å and 1 Ir at 2.65 Å [cuboctahedron]"}, "lowest_mixture_of_other_formulas": [{"formula": "Co", "share_of_atoms": 0.714}, {"formula": "Ir", "share_of_atoms": 0.286}], "energy_above_that_mixture_meV_per_atom": 36}, "structure": {"cell": {"a": 8.148, "b": 3.639, "c": 5.798, "beta": 98.09}, "sites": [["Co", "2a", 0, 0, 0], ["Co", "4i", 0.1444, 0, 0.4261], ["Co", "4i", 0.2852, 0, 0.8583], ["Ir", "4i", 0.4267, 0, 0.2807]], "relaxed_in": "r²SCAN", "before_relaxation": {"source": "a calculated one from the Alexandria database", "space_group": "C2/m", "cell": {"a": 8.129, "b": 3.624, "c": 5.763, "beta": 98.1}, "sites": [["Co", "2a", 0, 0, 0], ["Co", "4i", 0.1456, 0, 0.4265], ["Co", "4i", 0.2849, 0, 0.8579], ["Ir", "4i", 0.4274, 0, 0.2817]]}}, "notes_on_the_results": {"notes": ["The relaxed crystal is itself among the listed phases, one from Alexandria."]}, "run_times": {"relaxation_and_ground_state": ["The learned potential PET-OMat, first guess at the structure, which DFT may not use (7 atoms): 8 s on 4 vCPUs (Intel Xeon).", "r²SCAN single point, 2 runs (7 atoms): 11 s (108 k-points, spin-polarised) and 11 s (576 k-points, light settings) on 4 vCPUs (AMD EPYC).", "r²SCAN single point, 36 runs (spin-polarised): from 10 s (7 atoms, 576 k-points, light settings) to 42 s (28 atoms, 144 k-points, light settings) on 16 vCPUs (AMD EPYC), summing to 11 min.", "r²SCAN relaxation, 6 runs (spin-polarised): from 22 s (14 atoms, 210 k-points, 7 steps) to 69 s (28 atoms, 120 k-points, 7 steps) on 16 vCPUs (AMD EPYC), summing to 3.3 min.", "r²SCAN single point, 5 runs (spin-polarised, light settings): from 27 s to 59 s (both of those: 7 atoms, 576 k-points) on 16 vCPUs (AMD EPYC), summing to 3.9 min.", "r²SCAN single point with band energies, 2 runs (7 atoms, 1,080 k-points, bands at 355 k-points, spin-polarised): 28 to 31 s each on 16 vCPUs (AMD EPYC).", "r²SCAN single point with density of states (7 atoms, 240 k-points, 1,920-point k-mesh for the density of states, spin-polarised): 17 s on 16 vCPUs (AMD EPYC).", "r²SCAN+SOC single point with density of states (7 atoms, 240 k-points, 1,920-point k-mesh for the density of states): 2.6 min on 16 vCPUs (AMD EPYC).", "Together these used 6.0 vCPU-hours."]}}